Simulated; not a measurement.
{"formula": "La2Pt6P", "space_group": "C2/m", "property": "Bader charges", "method": {"name": "r²SCAN, with Bader's analysis of the density", "program": "our DFT code", "known_error": "In our tests on over 100 crystals, our DFT code's and VASP's mean charges of an element differed by 0.01 e in the median, and by about 0.3 e at most, in perchlorates, where our DFT code's match a calculation with all the electrons."}, "notes": ["Sites are numbered by element in the order of the structure's list, and are given only where an element's atoms differ by 0.05 e or more.", "A Bader charge is not an oxidation state: in a salt it's usually smaller, and in an alloy it also counts how the atoms share the space.", "Our own script averages the atoms' charges, and gives any maximum of the density on a bond between two like atoms of a non-metal or metalloid to those atoms.", "Electrons between the atoms, as in an electride, count as an atom's unless the density has a maximum there.", "The values leave out spin–orbit coupling."], "structure": {"cell": {"a": 9.88, "b": 5.698, "c": 6.156, "beta": 104.18}, "sites": [["La", "4i", 0.3633, 0, 0.1577], ["Pt", "4i", 0.1193, 0, 0.703], ["Pt", "8j", 0.1384, 0.2495, 0.3078], ["P", "2a", 0, 0, 0]], "relaxed_in": "r²SCAN", "starting_structure": "a calculated one from the Alexandria database"}, "values": {"mean_charges_e": {"La": 1.66, "Pt": -0.56, "P": 0.04}, "charges_of_unlike_sites_e": {"Pt1": -0.5, "Pt2": -0.59}, "mean_basin_volumes_Å3": {"La": 18.7, "Pt": 19.5, "P": 13.3}}, "ground_state": {"method": "r²SCAN", "program": "our DFT code", "energy_above_hull_meV_per_atom": 113, "magnetic_order": "none"}, "run_times": {"this_property": ["Our DFT code, r²SCAN single point with Bader charges (9 atoms, 560 k-points): 16 s on 16 vCPUs (AMD EPYC)."]}}